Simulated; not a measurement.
{"step": "Ni(CH2CHCH2)(Cp)* → Ni(CH2CHCH)(Cp)* + H*", "covered_by": "Si*, 14 in the cell, or 13.4 a nm²", "abbreviations": {"Cp": "cyclopentadienyl, C5H5"}, "face": "δ-Ni₂Si(100)", "about": "Part of a network of reactions for the thermal atomic layer deposition of Ni2Si on itself. The slab was cut from the crystal at rev-vdW-DF2's lattice (a = 5.016, b = 3.715, c = 7.040 Å), and is 6.9 Å thick, with its lowest 44% of atoms held and Ni outermost. In rev-vdW-DF2 it had the lowest surface energy, by only 1 to 3%, of 57 endings of 9 low-index faces that aren't polar, each in its smallest cell, at chemical potentials midway between those of the film's equilibria with its two neighbouring solids. In rev-vdW-DF2's tests of this slab with Cl, CO and an adatom, a finer k-mesh than the energies' moved an energy of adsorption by up to 0.007 eV (0.5%), a wider cell (where the site was the same) by 0.009 eV (0.7%), and more held layers by 0.07 eV (5.0%), where the percentages are of those energies' mean size. The film is taken to be this form of the crystal, though it may grow in another, or be amorphous.", "method": "Plane-wave PAW DFT in our DFT code. rev-vdW-DF2 made the structures and vibrations, from starts that learned potentials proposed, and r²SCAN+rVV10, optB88-vdW and RPBE are single points on those structures. optB88-vdW is close kin to rev-vdW-DF2, so their agreement shows little. RPBE has no dispersion, so it binds large fragments too weakly, to the slab and to each other. A star marks what is adsorbed. Energies are electronic, with no zero-point energy unless they say so. PET-MAD ran with D3 dispersion. The slab is Ni48Si24, with its lowest 32 atoms held, in a cell of 1.05 nm² by 27.5 Å, with a dipole correction. Its k-mesh is 2×2 shifted for structures and 3×3 for energies, which are extrapolated from a Gaussian smearing of 0.2 eV. Each energy had a search for lower electronic states. rev-vdW-DF2's also tested for a magnet, and the other methods have spin only where it found one. In a bond or a structure the slab's atoms are marked (s) and the layer's (l), and z is from the slab's highest atom under the layer alone. Atoms count as bonded within 1.22 times the sum of their covalent radii plus 0.1 Å, and hollows of different stacking aren't told apart. Wavenumbers are with the slab held still, so by the reduced mass the stretch of a bond to one of its atoms is too low, by up to about half where that atom is much the lighter. The layer is held still too, so the stretch of a heavy atom's bond to one of its light atoms can be several times too low. The layer serves as the surface. Its atoms stay near their places in the lowest arrangement found in which all touch the slab, and none of the slab's moves by over about 1.8 Å. Each energy is taken against that layer alone. Whatever the equation names is added to the whole layer. Whether such a layer would form, or last at a process's temperature, isn't tested here. Each reactant and product is at its lowest found, in a cell of its own with the whole layer.", "the_layer_alone_in_rev-vdW-DF2": {"copies_by_their_bonds": {"Si to 2 Ni": 4, "Si to 3 Ni and 2 Si": 4, "Si to 2 Ni and 1 Si": 2, "Si to 3 Ni and 1 Si": 2, "Si to 1 Ni": 2}, "contacts_of_bonding_length_between_copies": {"Si–Si": 18}}, "search": "The learned potential PET-MAD began 18 scans and 40 guesses with the bonds half made, and refined the lowest. DFT tried 1 of its lowest paths, and a lower one may exist. Moves between sites are taken to be faster than the step.", "known_errors": ["Against 15 barriers of small molecules on Ru, Rh, Ir and NiAl, derived from measurements (three are those of functionals that match molecular beams, one of them RPBE), the mean absolute error was 0.41 eV (46% of the mean size) in rev-vdW-DF2, 0.50 (55%) in r²SCAN+rVV10, 0.35 (39%) in optB88-vdW and 0.16 (18%) in RPBE. On average rev-vdW-DF2 put the 7 from the gas 0.56 eV (77%) too low, the 5 splittings on the surface 0.29 eV (31%) too low and the 3 recombinations 0.28 eV (22%) too high. In rev-vdW-DF2, 29 differences between them of over 0.2 eV (0.87 on average) were 58% off, and 86% had the right sign. So rev-vdW-DF2 missed our pass mark (0.2 eV and 25%, with differences under 50% off and 85% right in sign). RPBE met it. Trends between faces are barely tested. No measured case had a halogen, a precursor or a large ligand, or was on Mo or a silicide.", "In all 26 whole reactions that were checked against tabulated enthalpies (of metal halides, carbonyls and RuO₄), all four methods put the way from the gaseous precursor to the film too far uphill, by a mean 1.6 to 1.9 eV a molecule (47% to 57% of the mean size). Their spread doesn't show this error, and how it's shared among the steps is unknown.", "That check is of clean faces. Among spectators only two values were checked, water's binding among O on Ru and CO's barrier to burning among O on Rh (with 0.44 of a layer, against the measured 0.5), and the mean absolute error was 0.18 eV (20% of the mean size) in rev-vdW-DF2, 0.33 (37%) in r²SCAN+rVV10, 0.18 (21%) in optB88-vdW and 0.27 (30%) in RPBE. These are too few for a pass.", "A lower arrangement may exist. A fragment that is no step's reactant has seldom had such a start.", "Of 161 random states and tops on covered faces, a search twice as long from another seed found one lower by over 0.1 eV for 29 (18%), by 1.12 eV at most, and only a higher one for 25. It found one for 1 of the 2 that had none.", "In 14 random cases with no spin in the narrower cells, VASP's r²SCAN+rVV10 gave the saddles' heights over their two ends within 0.008 eV of this program's on average (1.0% of their mean size), and 0.04 eV at worst."], "outcome": "The top is a saddle that was converged on DFT's forces, with a negative curvature along its mode. DFT relaxations from its two sides gave the structures before and after it. Those could stop at 0.05 eV/Å, so either may be a shelf and no true minimum.", "top_above_the_reactants_eV": {"covered": {"rev-vdW-DF2": 1.6, "r²SCAN+rVV10": 1.51, "optB88-vdW": 1.7, "RPBE": 1.6, "range": "0.19 eV, 12% of their mean size (0.19 eV without RPBE)"}, "clean": {"rev-vdW-DF2": 0.45, "r²SCAN+rVV10": 0.44, "optB88-vdW": 0.53, "RPBE": 0.53}}, "top_above_the_free_molecule_eV": {"covered": {"rev-vdW-DF2": -0.67, "r²SCAN+rVV10": -1.08, "optB88-vdW": -0.63, "RPBE": 0.62, "range": "1.70 eV, 227% of their mean size (0.45 eV without RPBE)", "signs": "differ, but only by RPBE's"}, "clean": {"rev-vdW-DF2": -2.8, "r²SCAN+rVV10": -3.12, "optB88-vdW": -2.57, "RPBE": -0.76}}, "rise_of_the_top_from_the_clean_face_eV": {"rev-vdW-DF2": 2.13, "r²SCAN+rVV10": 2.04, "optB88-vdW": 1.94, "RPBE": 1.38, "range": "0.75 eV, 40% of their mean size (0.19 eV without RPBE)", "signs": "agree"}, "rates": {"about": "By transition-state theory, at kT/h over the highest in free energy of the top and the two sides, with no tunnelling, diffusion or count of equivalent paths. Where two fragments meet, a constant is per site, and is to be multiplied by both coverages. The adsorbate's atoms vibrate harmonically on a rigid slab, with imaginary modes and those under 50 cm⁻¹ raised to that, which understates the entropy of what is loosely bound. They leave out the layer's own vibrations and the entropy of its arrangements. The products apart have no energy here, so no rise to them is counted.", "°C": [200, 300, 400], "forward": {"rev-vdW-DF2_zero_point_change_to_the_top_eV": -0.2, "rev-vdW-DF2_prefactor_over_the_top_at_300_°C_per_s": "1.1e+13", "log10_rate_constant_per_s": {"rev-vdW-DF2": [-1.9, 0.8, 2.7], "r²SCAN+rVV10": [-1.0, 1.5, 3.3], "optB88-vdW": [-3.0, -0.1, 1.9], "RPBE": [-1.9, 0.8, 2.7], "range": [2.0, 1.6, 1.4], "range_without_RPBE": [2.0, 1.6, 1.4]}}, "from_the_gas": {"about": "Of an ideal gas that is trapped at every collision, and then either leaves or takes this step, on 15 sites a nm².", "collisions_per_site_and_s_at_10_Pa": [6300.0, 5700.0, 5300.0], "log10_chance_per_collision": {"rev-vdW-DF2": [0.0, 0.0, -0.1], "r²SCAN+rVV10": [0.0, 0.0, 0.0], "optB88-vdW": [0.0, 0.0, -0.1], "RPBE": [-10.7, -9.6, -8.8], "range": [10.7, 9.6, 8.8], "range_without_RPBE": [0.0, 0.0, 0.1]}}}, "in_rev-vdW-DF2": {"apart": {"Ni(CH2CHCH2)(Cp)*": "Ni to 1 Si; C to 1 Si", "H*": "H to 1 Si"}, "along_the_path": {"before": {"eV_against_the_top_on_the_structures_mesh": -1.53, "parting_C2–H3_Å": 1.11, "bonded": "Ni to 2 Si; C to 1 Si"}, "top": {"eV_against_the_top_on_the_structures_mesh": 0.0, "parting_C2–H3_Å": 1.59, "bonded": "Ni to 2 Si; C to 1 Si; H to 1 Si"}, "after": {"eV_against_the_top_on_the_structures_mesh": -0.98, "parting_C2–H3_Å": 3.04, "bonded": "Ni to 2 Si; C to 1 Si; H to 1 Ni and 1 Si"}}, "at_the_top": {"bonds_to_the_slab_Å": {"Ni1–Si(l)": [2.27, 2.3], "C2–Si(l)": [1.86], "H3–Si(l)": [1.83]}, "own_bonds_Å": {"C2–C5": 1.39, "Ni1–C7": 2.11, "C5–C7": 1.43, "Ni1–C10": 2.17, "Ni1–C12": 2.13, "C10–C12": 1.42, "Ni1–C14": 2.11, "C12–C14": 1.44, "Ni1–C16": 2.14, "C14–C16": 1.43, "Ni1–C18": 2.15, "C10–C18": 1.43, "C16–C18": 1.43}, "bader_charge_e": -0.89, "bader_charges_e": {"Ni1": 0.18, "C2": -0.76, "C5": -0.01, "C7": -0.15, "C10": -0.1, "C12": -0.1, "C14": -0.11, "C16": -0.1, "C18": -0.09}, "work_function_eV": {"the_layer_alone": 4.92, "with_it": 3.81}, "wavenumbers_cm-1": "1340i 48 56 64 115 122 147 161 181 223 277 285 306 333 382 457 560 565 572 684 745 772 783 812 817 828 853 885 886 931 963 982 998 1002 1031 1031 1038 1063 1110 1205 1238 1287 1325 1328 1398 1403 1417 1455 2951 3000 3034 3051 3123 3128 3135 3147 3154", "structure_Å": "Ni1 0.00 0.00 3.73; C2 2.87 -2.13 3.01; H3 2.33 -3.12 1.90; H4 3.93 -2.33 3.16; C5 2.05 -2.08 4.13; H6 2.53 -2.15 5.12; C7 0.62 -1.98 4.09; H8 0.18 -2.53 3.25; H9 0.10 -2.22 5.03; C10 -0.93 0.68 5.57; H11 -1.72 0.16 6.10; C12 -1.10 1.64 4.54; H13 -2.04 2.00 4.13; C14 0.21 2.07 4.11; H15 0.41 2.83 3.36; C16 1.18 1.37 4.88; H17 2.26 1.47 4.80; C18 0.47 0.50 5.77; H19 0.93 -0.19 6.47; Si(l) 0.59 0.19 1.55; Si(l) -1.52 -0.93 2.26; Si(l) 2.32 -1.36 1.41"}}, "notes": ["Ni(CH2CHCH2)(Cp)* is bound differently on the clean face (Ni to 3 Ni and 2 Si; C to 2 Ni; C to 1 Ni (×5)), so the two faces' values are of unlike states.", "The two faces' tops are bound in unlike ways, so their difference includes a change of path."], "doubts": ["Some of these results are doubtful; see the notes after them."], "notes_on_the_results": {"doubts": ["Ni(CH2CHCH2)(Cp)* moves an atom of the slab or the layer by 0.77 Å, so it doesn't simply lie on the face as that was cut.", "Ni(CH2CHCH2)(Cp)* on the clean face has a ring that lies on the slab, and holds its Ni by only one carbon, so it's well on the way to splitting.", "H* moves an atom of the slab or the layer by 0.86 Å, so it doesn't simply lie on the face as that was cut.", "The top moves an atom of the slab or the layer by 0.85 Å, so it doesn't simply lie on the face as that was cut."]}, "run_times": ["a search for a fragment's layers with the learned potential PET-MAD (97 atoms): 3,870 s on 16 vCPUs (AMD EPYC).", "anneals by molecular dynamics, and relaxations with a learned potential, and not DFT (86 atoms): 100 s on one shared H100.", "relaxations with a learned potential, and not DFT (86 atoms): 1 s on one shared H100.", "rev-vdW-DF2 relaxation of a slab in our DFT code, 5 runs (86 atoms): 56 to 94 s each on 16 vCPUs (AMD EPYC, Intel Xeon).", "rev-vdW-DF2 single point on a slab in our DFT code, with a search for lower electronic states, 4 runs (86 to 105 atoms): 29 to 596 s each on 16 vCPUs (AMD EPYC, Intel Xeon).", "a search for a fragment's poses with the learned potential PET-MAD (105 atoms): 2,789 s on 16 vCPUs (Intel Xeon).", "a search for a step's saddles with the learned potential PET-MAD (105 atoms): 1,507 s on 16 vCPUs (AMD EPYC).", "rev-vdW-DF2 search for a saddle and its ends in our DFT code, with the learned potential PET-MAD choosing the steps (105 atoms): 552 s on 16 vCPUs (AMD EPYC).", "r²SCAN+rVV10 single point on a slab in our DFT code, with a search for lower electronic states, 2 runs (86 to 105 atoms): 289 to 505 s each on 16 vCPUs (AMD EPYC, Intel Xeon).", "optB88-vdW single point on a slab in our DFT code, with a search for lower electronic states, 2 runs (86 to 105 atoms): 99 to 109 s each on 16 vCPUs (Intel Xeon).", "RPBE single point on a slab in our DFT code, with a search for lower electronic states, 2 runs (86 to 105 atoms): 68 to 70 s each on 16 vCPUs (Intel Xeon).", "rev-vdW-DF2 force constants of an adsorbate by finite differences in our DFT code, 4 runs (105 atoms): 431 to 1,204 s each on 16 vCPUs (AMD EPYC, Intel Xeon)."]}